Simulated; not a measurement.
{"formula": "ZnV3O8", "space_group": "Cm", "property": "refractive index and optical absorption", "method": {"name": "r²SCAN+U by independent particles, moved to HSE06's gap, without excitons, local fields, phonons or spin–orbit coupling", "program": "dft", "known_error": "We have no test on magnets, and in our tests on 54 other crystals with direct gaps over 1.2 eV, it missed the refractive index measured below the gap by 3% on average."}, "notes": ["HSE06 can hold up moments and open a false gap in a compound that is really a metal, as many with one d electron or a mixed valence are.", "The onsets share the error of HSE06's gap. In our tests on seven magnetic oxides of Ti or V, HSE06's gap was 0.9 to 2.2 eV wider than the measured one.", "Coordinates of k are in the reciprocal axes of the conventional cell.", "The remaining notes are on the crystal's structure and ground state.", "r²SCAN+U can choose the wrong magnetic order, or give one to a crystal that really has none.", "A U can give moments to a compound with one d electron that really has none, as it does the metal SrVO₃, and VO₂, whose ions really pair."], "caution": "Some of these results are doubtful; see the notes after them.", "structure": {"cell": {"a": 12.074, "b": 3.658, "c": 6.478, "beta": 106.25}, "sites": [["Zn", "2a", 0, 0, 0], ["V", "2a", 0.101, 0, 0.5708], ["V", "2a", 0.2969, 0, 0.0177], ["V", "2a", 0.4005, 0, 0.5886], ["O", "2a", 0.0706, 0, 0.312], ["O", "2a", 0.1527, 0, 0.9408], ["O", "2a", 0.2511, 0, 0.6509], ["O", "2a", 0.339, 0, 0.3082], ["O", "2a", 0.4421, 0, 0.922], ["O", "2a", 0.566, 0, 0.6085], ["O", "2a", 0.8179, 0, 0.0102], ["O", "2a", 0.9429, 0, 0.6265]], "relaxed_in": "r²SCAN+U (U = 1 eV on V)", "starting_structure": "a calculated one from the Alexandria database"}, "values": {"refractive_index_at_long_wavelengths": 2.6, "electronic_permittivity": 6.77, "refractive_index_at_589_nm": 2.33, "refractive_index_at_589_nm_by_polarisation": {"along b": 1.79, "at 4° from c": 2.03, "nearly perpendicular to the bc plane": 3.16}, "birefringence_at_long_wavelengths": 0.218, "birefringence_at_589_nm": 1.371, "abbe_number": null, "onset_of_direct_absorption_at_1_per_μm_eV": 1.91, "onset_above_band_gap_eV": 0.23, "onset_of_direct_absorption_at_10_per_μm_eV": 1.92, "direct_absorption_at_589_nm_per_μm": 20, "efficiency_of_an_ideal_solar_cell_0.5_μm_thick_by_direct_absorption_percent": 21.0}, "ground_state": {"method": "r²SCAN+U", "program": "dft", "energy_above_hull_meV_per_atom": 62, "magnetic_order": "ferromagnetic", "kind_of_order_is_decided_in_this_method": false}, "notes_on_the_results": {"notes": ["Every transition is moved up by 1.10 eV, which makes the least direct gap 1.91 eV, as in HSE06. The band gap in HSE06 is 1.69 eV, and without phonons nothing is absorbed between the two.", "The transition across r²SCAN+U's least direct gap, at a point near k = (0.04, 0.11, 0.48), is weak: its Kane energy 2|p|²/m is 0.21 eV, as a mean over polarisations. The first transition at that point whose mean Kane energy is 1 eV or more lies 2.92 eV higher. But absorption is strong just above that gap, so the transition across the least direct gap doesn't describe the edge.", "Up to 9 eV, the mean ε₂, smoothed, has peaks of 5.2 at 2.0 eV, 2.4 at 2.6 eV and 7.7 at 5.2 eV.", "Light of 589 nm lies above the direct gap, so the index there is the real part of a complex one, which we haven't tested and which can change fast with the wavelength. The mean index doesn't rise from 656 nm to 486, where it is 3.62 and 2.68, so it has no Abbe number.", "The mean indices, the absorption, its onsets and the efficiency are from n and k averaged over the three principal polarisations, whose permittivities are the eigenvalues of the complex tensor. The electronic permittivity is the mean of those eigenvalues in the static limit, and so needn't be the mean index squared. At 589 nm the three polarisations have indices of 1.79, 2.04 and 3.15, and coefficients 4πk/λ of 47, 5.7 and 6.5 per μm. Where the polarisations differ much, a real film or powder can be far from their mean, depending on its grains' size and orientation. Strong transitions at lower photon energies push at least one polarisation's ε₁ near or below zero there. Local fields and those transitions' lifetimes would move and weaken that resonance, so the values at this wavelength are only rough.", "Sunlight (AM1.5G) offers 22.9 mA/cm² above the band gap of 1.69 eV, of which a film 500 nm thick on a mirror, with no reflection at its front, absorbs 16.6 by direct transitions. With only the radiative loss of a perfect absorber with that gap, a film's efficiency would be 21.0%. That is as uncertain as the absorption near the edge.", "The shift exceeds the gap that it corrects, so the strength of the absorption near the edge is uncertain. Where that absorption is strong, the index is uncertain too, even at long wavelengths. In a magnet one shift for all transitions is crude, and those within an ion's own shell, which colour many such crystals, are missing.", "The remaining notes are on the crystal's structure and ground state.", "The crystal lies 62 meV per atom above another structure of this formula, a measured one (COD 1525827) in space group Iba2.", "The magnetic order is undecided, since the lowest states are too close to rank with confidence."]}, "run_times": {"this_property": ["HSE06 single point with band energies (12 atoms, 72 k-points, bands at 8 k-points, spin-polarised): 51 s on 16 vCPUs (AMD EPYC).", "r²SCAN+U single point with independent-particle optics, 2 runs (12 atoms, 288 k-points, spin-polarised): 47 s (1 k-point for the optics, 31 empty bands) and 5.3 min (48 empty bands) on 16 vCPUs (AMD EPYC).", "Together these used 1.8 vCPU-hours."]}}